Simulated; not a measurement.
{"property": "core-level binding energies and their shifts (XPS)", "surface": "α-cristobalite SiO₂(101) with 4.9 single silanols per nm²", "species": "Al(iBu)3 (triisobutylaluminium), adsorbed whole. Its Al is bonded to 1 O of the surface.", "structure_from": "r²SCAN+rVV10 in our DFT code relaxed it, after a search with a learned potential. It's the lowest structure found in which the adsorbate stays whole, and its reactions, which may lead lower, weren't searched for. In that functional it lies at -1.45 eV from the clean slab and the free adsorbate.", "series": ["Core levels after adsorption of compounds of Al on α-cristobalite SiO₂(101) with 4.9 single silanols per nm², changing the ligands", "Core levels after adsorption of Al(iBu)3 on the metals, nitrides and oxides that meet in selective deposition, changing the surface"], "slab": "The slab was cut from the bulk crystal, with two sheets of tetrahedra. Its lowest layers are held at the bulk's places, and their cut bonds are capped with H. Its top was annealed with the learned potential PET-MAD-S 1.6, and r²SCAN+rVV10 then chose among several forms. Here its cell has 64 O, 32 Si, 43 H, Al and 12 C in all, on 1.63 nm², which makes 0.61 of the added species per nm².", "definition": "A binding energy is the energy that takes one electron out of that atom's core shell, with the other electrons relaxed and the nuclei held, as in the main line of an X-ray photoelectron spectrum (XPS). It counts from the clean face's vacuum level, with the substrate's own lines held where they are on the clean face, as spectra are aligned in practice. A measured spectrum counts from the sample's Fermi level, and so lies several eV lower, so it's the distances between the lines here, the substrate's included, that compare with one. A shift is this line less the other, so that a positive one is a higher binding energy. Its initial-state part is the change in the depth of the shell's Kohn–Sham level without a hole, and its final-state part is the rest, which is negative where the hole is better screened. Satellites, multiplets and vibrations are left out.", "method": "Plane-wave PAW DFT in VASP 6.6.1, in r²SCAN, HSE06 and PBEsol, all on that one structure, with a cutoff of 450 eV, real-space projectors, Gaussian smearing of 0.05 eV, the Γ point, and the Coulomb kernel cut off across the vacuum. The PAW files are O, Si_GW, H, Al_GW and C. Each energy is the difference of two self-consistent total energies, with and without the hole (ΔSCF). The hole is spherical and has no spin, and the rest of the core is frozen. The runs have no spin. The electron leaves the slab. Our own classical correction turns the thin slab, with a hole in every cell, into a thick solid with one hole. It treats the hole as a charge in a layered dielectric (after Komsa and Pasquarello, Phys. Rev. Lett. 110, 095505, 2013), whose permittivity is the slab's own answer to a field in r²SCAN. With a hole the bands' fillings are held, with few or no empty bands, so VASP's warnings of too few bands and of their order are expected. The energy is minimised until a step gains under 3 meV, or for at most 16 steps (twice, if those still gain over 30), in PBEsol from the ground state's orbitals, and then in each other functional from the last one's. That aims at the state which grows out of the ground state, though where the hole pulls an empty level down, electrons can drift into it. Charges are Bader's, from critic2, and count the hole's own. They're only a rough guide to a shift, since a hole makes its atom's basin swell, and the border between two atoms of one element moves easily. So a species' gain of Bader electrons overstates what the hole draws from the slab, most of all where its atom is bonded to the surface. A bond here is a distance within about 0.4 Å of the sum of two covalent radii.", "scale": "The calculation gives only differences, so each functional is made to match one measured line of each element, which no shift depends on: Al 2p3/2 at 72.7 eV from the Fermi level in aluminium (as given by Preobrajenski et al., 2021), with HSE06 made to match r²SCAN on AlCl3 gas instead; C 1s at 290.84 eV in CH4 gas (as given by Wang and Chong, 2025); O 1s at 539.9 eV in H2O gas (as given by Ozaki et al., 2016); Si 2p3/2 at 107.1 eV in SiH4 gas (our estimate from the 107.3 eV that Ozaki et al., 2016 give for Si 2p, which we take for the doublet's centre). ", "known_errors": "Our lab check was on OH, water and small molecules on oxides, half of them on TiO₂. r²SCAN missed 14 measured shifts between two lines of one element in one sample by 0.30 eV on average, or 11% of their mean size (HSE06 by 0.31 eV and PBEsol by 0.29 eV), and by 1.1 at most, and had the right sign in 14 of the 14 of 0.2 eV or more. It missed 4 distances between lines of unlike elements by 0.34 eV on average, or 0.16% (HSE06 by 0.26 eV and PBEsol by 0.53 eV), and by 0.5 at most. That met our own marks. It had no case like this one, with such a species on this sort of substrate, so these values' errors may be larger. The scale of Al is set in a metallic crystal, and carries over to other materials less well. On such scales r²SCAN's binding energies of gases were off from measurements by -0.1 to +0.1 eV for Sn, -1.2 to -0.3 eV for Ti, -1.1 to -0.3 eV for Cr, +0.3 to +0.4 eV for Fe and +0.2 to +0.9 eV for Co (at most 0.3%), and no other element was tested. A distance between such a line and another element's has that error too, and shifts between like compounds should be surer. On the molecules by which we chose the PAW files, r²SCAN's shifts differed on average from those of all-electron PySCF, whose whole core relaxes, by 0.15 eV for Al (6%; 6 molecules; 0.09 eV in the final-state part alone), 0.05 eV for C (1%; 10 molecules; 0.03 eV in the final-state part alone), 0.03 eV for O (2%; 8 molecules; 0.05 eV in the final-state part alone) and 0.18 eV for Si (7%; 6 molecules; 0.11 eV in the final-state part alone). In tests on a few insulators and semiconductors, a line moved by 0.03 eV on average and 0.16 at most with the holes twice as far apart, at the same coverage (21 holes, in PBEsol); by 0.03 eV on average and 0.10 at most with a thicker slab (9 holes, in PBEsol); by 0.01 eV on average and 0.08 at most with a finer k-mesh (15 holes, in PBEsol); by 0.03 eV on average and 0.13 at most with a cutoff of 600 eV and exact projectors (9 holes, in r²SCAN). Between our thin slabs of one compound, the distance of the substrate's own lines from each other varies by up to about 0.4 eV (0.7 in SrTiO₃). No shift of a surface species from a free molecule was checked against measurements, and such a one also has the error of the face's vacuum level. The lines are for this coverage, and include the field of the species in the other cells. In three PBEsol tests outside metals, a quarter of the coverage moved a line by 0.14 to 0.37 eV, or 14 to 27% of the species' change to the vacuum level. A line also depends on its structure: bonds 0.02 Å shorter moved one molecule's Hf 4f by 0.22 eV.", "substrate": {"about": "Its own lines are of a hole on one atom near the clean slab's middle, which is only 4 Å under its outermost atoms, moved by their initial-state shifts to the mean of that element's atoms there.", "binding_energy_eV": {"Si 2p3/2": {"r²SCAN": 108.64, "HSE06": 108.69, "PBEsol": 108.4}, "O 1s": {"r²SCAN": 537.97, "HSE06": 537.95, "PBEsol": 537.94}}, "electronic_permittivity_in_the_slab's_middle_in_r²SCAN": 2.2, "change_of_the_vacuum_level_from_the_clean_face's_in_r²SCAN_eV": 0.12}, "lines": [{"line": "Al 2p3/2", "atom": "Al1", "which_is": "Al in Al(iBu)3, bonded to 3 C, and to O of the surface", "atoms_like_it_with_itself": 1, "bond_lengths_ang": {"C": [1.98, 2.0, 2.01], "surface O": [1.97]}, "height_over_the_clean_face's_outermost_heavy_atom_ang": 1.8, "binding_energy_eV": {"r²SCAN": 77.65, "HSE06": 77.59, "PBEsol": 77.57}, "shifts": [{"from": "free Al(iBu)3's Al bonded to 3 C", "eV": {"r²SCAN": -1.03, "HSE06": -1.06, "PBEsol": -1.08}, "initial-state_part_in_r²SCAN_eV": -0.37, "final-state_part_in_r²SCAN_eV": -0.66}], "in_r²SCAN": {"bader_charge_without_and_with_the_hole_e": [2.29, 2.33], "species'_gain_of_bader_electrons_with_the_hole": 0.11, "correction_for_the_hole's_images_already_included_eV": 2.26}}, {"line": "C 1s", "atom": "C2", "which_is": "C in Al(iBu)3, bonded to 2 H, C and Al", "atoms_like_it_with_itself": 1, "bond_lengths_ang": {"H": [1.1, 1.1], "C": [1.54], "Al": [1.98]}, "height_over_the_clean_face's_outermost_heavy_atom_ang": 2.6, "binding_energy_eV": {"r²SCAN": 287.98, "HSE06": 288.01, "PBEsol": 288.1}, "shifts": [{"from": "free Al(iBu)3's C bonded to 2 H, C and Al", "eV": {"r²SCAN": -0.93, "HSE06": -0.94, "PBEsol": -0.94}, "initial-state_part_in_r²SCAN_eV": -0.4, "final-state_part_in_r²SCAN_eV": -0.53}], "in_r²SCAN": {"bader_charge_without_and_with_the_hole_e": [-0.65, -1.31], "species'_gain_of_bader_electrons_with_the_hole": 0.06, "correction_for_the_hole's_images_already_included_eV": 2.29}}, {"line": "C 1s", "atom": "C3", "which_is": "C in Al(iBu)3, bonded to 2 H, C and Al", "atoms_like_it_with_itself": 2, "bond_lengths_ang": {"H": [1.1, 1.11], "C": [1.54], "Al": [2.0]}, "height_over_the_clean_face's_outermost_heavy_atom_ang": 1.7, "binding_energy_eV": {"r²SCAN": 288.32, "HSE06": 288.37, "PBEsol": 288.44}, "shifts": [{"from": "free Al(iBu)3's C bonded to 2 H, C and Al", "eV": {"r²SCAN": -0.63, "HSE06": -0.62, "PBEsol": -0.63}, "initial-state_part_in_r²SCAN_eV": -0.01, "final-state_part_in_r²SCAN_eV": -0.62}], "in_r²SCAN": {"bader_charge_without_and_with_the_hole_e": [-0.63, -1.32], "species'_gain_of_bader_electrons_with_the_hole": 0.07, "correction_for_the_hole's_images_already_included_eV": 2.26}}, {"line": "C 1s", "atom": "C4", "which_is": "C in Al(iBu)3, bonded to 3 H and C", "atoms_like_it_with_itself": 6, "bond_lengths_ang": {"H": [1.09, 1.09, 1.1], "C": [1.53]}, "height_over_the_clean_face's_outermost_heavy_atom_ang": 2.9, "binding_energy_eV": {"r²SCAN": 289.52, "HSE06": 289.54, "PBEsol": 289.53}, "shifts": [{"from": "free Al(iBu)3's C bonded to 3 H and C (the mean of 6 such atoms, at 290.22 eV in r²SCAN, which lie from 290.04 to 290.45)", "eV": {"r²SCAN": -0.7, "HSE06": -0.69, "PBEsol": -0.71}, "initial-state_part_in_r²SCAN_eV": -0.15, "final-state_part_in_r²SCAN_eV": -0.55}], "in_r²SCAN": {"bader_charge_without_and_with_the_hole_e": [0.02, -1.11], "species'_gain_of_bader_electrons_with_the_hole": 0.04, "range_of_the_like_atoms'_initial-state_shifts_from_this_one_eV": [-0.36, 0.35], "correction_for_the_hole's_images_already_included_eV": 2.33}}, {"line": "C 1s", "atom": "C5", "which_is": "C in Al(iBu)3, bonded to H and 3 C", "atoms_like_it_with_itself": 3, "bond_lengths_ang": {"H": [1.1], "C": [1.53, 1.53, 1.54]}, "height_over_the_clean_face's_outermost_heavy_atom_ang": 3.0, "binding_energy_eV": {"r²SCAN": 289.71, "HSE06": 289.74, "PBEsol": 289.78}, "shifts": [{"from": "free Al(iBu)3's C bonded to H and 3 C", "eV": {"r²SCAN": -0.64, "HSE06": -0.64, "PBEsol": -0.66}, "initial-state_part_in_r²SCAN_eV": -0.14, "final-state_part_in_r²SCAN_eV": -0.5}], "in_r²SCAN": {"bader_charge_without_and_with_the_hole_e": [0.09, -1.05], "species'_gain_of_bader_electrons_with_the_hole": 0.06, "range_of_the_like_atoms'_initial-state_shifts_from_this_one_eV": [-0.28, 0.32], "correction_for_the_hole's_images_already_included_eV": 2.34}}, {"line": "O 1s", "atom": "O6", "which_is": "surface O bonded to H and Si, and to Al of the species", "atoms_like_it_with_itself": 1, "bond_lengths_ang": {"H": [0.98], "Si": [1.66], "species Al": [1.97]}, "hydrogen_bonds": ["donated to O, 1.99 Å from the H"], "height_over_the_clean_face's_outermost_heavy_atom_ang": -0.1, "binding_energy_eV": {"r²SCAN": 539.16, "HSE06": 539.13, "PBEsol": 539.04}, "shifts": [{"from": "the substrate's own line", "eV": {"r²SCAN": 1.18, "HSE06": 1.18, "PBEsol": 1.1}, "initial-state_part_in_r²SCAN_eV": 1.08, "final-state_part_in_r²SCAN_eV": 0.1}], "in_r²SCAN": {"bader_charge_without_and_with_the_hole_e": [-1.55, null], "correction_for_the_hole's_images_already_included_eV": 2.13}}], "agreement_of_the_functionals": {"shifts_whose_sign_they_agree_on": 6, "shifts_whose_sign_they_disagree_on": 0, "their_mean_span": "0.03 eV, or 4% of the shifts' mean size"}, "clean_face's_top_atoms'_binding_energies_in_r²SCAN_eV": ["O bonded to H and Si, 0.3 Å deep: 538.52", "O bonded to 2 Si, 1.3 Å deep: 538.13", "O bonded to 2 Si, 1.9 Å deep: 538.04", "O bonded to 2 Si, 2.9 Å deep: 537.98"], "structure": {"about": "In Å, with z along the outward normal. The atoms with lines are numbered, and the rest of the species and the slab's nearest atoms follow.", "cell_ang": [[12.857, 0.0, 0.0], [-2.052, 12.692, 0.0], [0.0, 0.0, 24.0]], "atoms": ["Al1 0.00 0.00 0.00", "C2 1.85 -0.05 0.72", "C3 -1.02 1.71 -0.10", "C4 -1.67 3.90 1.04", "C5 -0.91 2.58 1.16", "O6 0.36 -0.34 -1.91", "C 2.79 2.15 -0.14", "C 2.95 0.63 -0.11", "C 4.35 0.26 0.38", "H 3.56 2.62 -0.75", "H 1.81 2.45 -0.53", "H 2.88 2.55 0.87", "H 2.88 0.27 -1.15", "H 4.51 -0.82 0.35", "H 4.49 0.60 1.42", "H 5.13 0.74 -0.23", "H 1.89 0.36 1.74", "H 2.12 -1.11 0.84", "C -1.38 1.81 2.39", "H -0.79 0.90 2.55", "H -1.30 2.41 3.30", "H -2.42 1.50 2.27", "H 0.16 2.82 1.31", "H -1.51 4.54 1.92", "H -1.35 4.46 0.16", "H -2.74 3.72 0.95", "H -0.74 2.30 -0.98", "H -2.08 1.42 -0.24", "C -0.20 -2.67 2.38", "C -0.46 -2.88 0.89", "C -1.29 -4.15 0.68", "C -1.13 -1.64 0.27", "H 0.31 -3.53 2.82", "H 0.42 -1.79 2.54", "H -1.14 -2.52 2.91", "H 0.52 -3.03 0.42", "H -1.52 -4.33 -0.38", "H -0.78 -5.04 1.07", "H -2.25 -4.06 1.18", "H -1.51 -1.92 -0.72", "H -2.02 -1.40 0.87", "H 0.41 -1.31 -2.05", "Si 0.49 0.55 -3.30", "H -2.94 2.71 -1.23", "H -3.07 -0.92 -1.37", "H 0.16 -3.67 -1.44", "O 0.69 -0.56 -4.45", "O 1.72 1.57 -3.17", "O -0.86 1.37 -3.57", "O 0.42 -3.29 -2.29", "O -3.28 -0.38 -2.14", "O -3.63 3.17 -1.73", "O 6.04 2.81 -2.15", "H 6.93 2.72 -1.77", "O 2.83 -1.77 -3.56", "O -2.56 -2.45 -3.67", "O 4.04 -3.29 -1.73", "O 4.25 1.78 -3.85", "O 2.86 3.95 -3.68", "O -2.01 4.80 -3.12", "Si 2.78 2.39 -4.09", "Si 1.72 -1.77 -4.73", "O -3.69 -4.81 -3.14", "Si -3.42 -1.08 -3.59", "H 3.13 6.03 -1.77"]}, "run_times": ["the ground state of a slab in VASP, in PBEsol and then r²SCAN and then HSE06, with its answer to a field (152 atoms): 1,275 s on 16 vCPUs (AMD EPYC).", "a core hole of a slab in VASP, in PBEsol and then r²SCAN and then HSE06, 6 runs (152 atoms): 758 to 1,134 s each on 16 vCPUs (AMD EPYC, Intel Xeon)."]}